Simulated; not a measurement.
{"formula": "Bi2FeTiO6", "space_group": "P1", "property": "magnetic ordering temperature, exchange couplings and magnons", "method": {"name": "r²SCAN+U (U = 2.5 eV on Fe and 1.4 eV on Ti) fit to collinear orders' energies, with a classical Monte Carlo", "program": "The DFT code and UppASD 6.0.2", "known_error": "On oxides and fluorides with a U it was mostly too low, and came within a quarter of the measured ordering temperature for 7 of 9 in our first test but only 1 of 11 in a second, where it gave 0.1 to 2 times the measured one, and it was far too high for a ferromagnetic iodide."}, "notes": ["The couplings are from the energies of collinear orders, with the relaxed crystal held. 21 runs were made, in cells of up to 40 atoms. The k-meshes have 16 to 36 points.", "The Curie–Weiss temperature is much rougher than an ordering temperature, and can have the wrong sign where couplings compete.", "A coupling's neighbours are the number of such pairs that an atom of its first site has, on average.", "With the same couplings, quantum spins S would have mean-field and Curie–Weiss temperatures (S + 1)/S times as large as these classical ones.", "With a U the couplings and magnons may still be too strong. Classical spins order too low, which can hide that in the temperature.", "The values leave out spin–orbit coupling.", "The remaining notes are on the crystal's structure and ground state.", "In our tests on oxides, the gap in r²SCAN with a U missed measured ones by 0.5 eV on average, and was about as often too wide as too narrow.", "With spin–orbit coupling a gap in r²SCAN+U is usually too narrow, so it needn't be nearer the real one than the gap without.", "r²SCAN+U can choose the wrong magnetic order, or give one to a crystal that really has none.", "With a U, an order of the d orbitals can distort a crystal far more than it really does."], "caution": "Some of these results are doubtful; see the notes after them.", "values": {"neel_temperature_K": null, "mean_field_temperature_K": 5.2, "curie_weiss_temperature_K": -6.4, "model_keeps_the_order": true, "magnon_bandwidth_meV": 0.91, "fastest_magnon_speed_km_per_s": 0.42, "mean_spins_with_what_they_induce_μB": {"Fe": 4.0}, "chief_couplings": [{"pair": "Fe–Fe", "distance_Å": 5.58, "neighbours": 2, "spins": "opposed", "J_meV": -0.26}, {"pair": "Fe–Fe", "distance_Å": 5.65, "neighbours": 2, "spins": "opposed", "J_meV": -0.31}, {"pair": "Fe–Fe", "distance_Å": 5.65, "neighbours": 2, "spins": "opposed", "J_meV": -0.02}, {"pair": "Fe–Fe", "distance_Å": 5.68, "neighbours": 2, "spins": "opposed", "J_meV": -0.15}, {"pair": "Fe–Fe", "distance_Å": 5.76, "neighbours": 2, "spins": "parallel", "J_meV": 0.07}, {"pair": "Fe–Fe", "distance_Å": 5.76, "neighbours": 2, "spins": "parallel", "J_meV": 0.01}, {"pair": "Fe–Fe", "distance_Å": 7.8, "neighbours": 2, "spins": "parallel", "J_meV": -0.13}, {"pair": "Fe–Fe", "distance_Å": 8.11, "neighbours": 2, "spins": "parallel", "J_meV": -0.04}]}, "structure": {"cell": {"a": 5.575, "b": 5.648, "c": 5.658, "alpha": 92.71, "beta": 118.37, "gamma": 118.22}, "sites": [["Bi", "1a", 0, 0, 0], ["Bi", "1a", 0.0176, 0.5134, 0.508], ["Fe", "1a", 0.4565, 0.2314, 0.674], ["Ti", "1a", 0.4457, 0.7281, 0.164], ["O", "1a", 0.3072, 0.3964, 0.8501], ["O", "1a", 0.3477, 0.4745, 0.3561], ["O", "1a", 0.47, 0.0343, 0.3543], ["O", "1a", 0.4699, 0.9193, 0.8536], ["O", "1a", 0.901, 0.8903, 0.3372], ["O", "1a", 0.9512, 0.5729, 0.8694]], "relaxed_in": "r²SCAN+U (U = 2.5 eV on Fe and 1.4 eV on Ti)", "starting_structure": "a calculated one from the Materials Project"}, "ground_state": {"method": "r²SCAN+U", "program": "dft", "energy_above_hull_meV_per_atom": 39, "magnetic_order": "antiferromagnetic"}, "notes_on_the_results": {"notes": ["They are fitted to E = −Σ J e·e over pairs of unit vectors, so a positive J favours parallel spins. There are 8 couplings, out to 8.1 Å, which take in those of longer bonds. The fit misses the energies by 0.01 meV per spin, where those energies span 1.5 meV per spin.", "All of one atom's couplings add up to: Fe +1.34 meV. In such a sum each counts as positive where it favours this order. In the model, parallel spins lie 1.5 meV per spin above this order, with the structure held.", "This order isn't quite stable in the model, but cooling it in UppASD finds nothing that is lower by a thousandth of its energy.", "In a classical Monte Carlo (UppASD) it orders at 3.6 K, against 5.2 K in mean field. In one direction the order has next to no stiffness, so the Monte Carlo's figure depends much on the shape of the sample that was simulated, and isn't given as a value.", "The magnons are from linear spin-wave theory without anisotropy. The long waves' speed in the slowest direction couldn't be settled.", "The remaining notes are on the crystal's structure and ground state.", "The crystal's relaxation began in space group R3 with 10 atoms in the primitive cell, and didn't keep that symmetry."]}, "run_times": {"this_property": ["r²SCAN+U single point, 21 runs (spin-polarised): from 18 s (20 atoms, 36 k-points) to 62 s (40 atoms, 3×3×3 k-mesh) on 16 vCPUs (AMD EPYC), summing to 14 min.", "UppASD, classical Heisenberg Monte Carlo temperature scan with the model's ground state and spin waves (2 spins and 16 couplings per cell, supercells of some thousands of spins): 14 s on 16 vCPUs (Intel Xeon).", "Together these used 3.7 vCPU-hours."]}}